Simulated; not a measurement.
{"formula": "Ni3Zn2Al", "space_group": "P4/mmm", "property": "orbital make-up of the electronic states", "method": {"name": "r²SCAN, with Löwdin's projections of the states", "program": "our DFT code", "known_error": "In our tests on 61 crystals, our DFT code and VASP agreed within 0.05 eV on a centre and 1 point on a share nine times in ten, but another choice of orbitals often changes a share by 10 to 60% of itself, and typically moves a centre by 0.1 eV, or by 0.3 for an early metal's d and 0.7 for a metal's p."}, "notes": ["Our DFT code projects the states on free atoms' orbitals, made orthogonal by Löwdin's method, and our own script averages over energy, so counts and shares are approximate.", "A shell's centre is the mean energy of the middle 80% of its filled states, over all its element's atoms, and its marks are the means around their 10% and 90% points. Its count includes its share of the bonds, so a formally empty shell has one too.", "In our tests against measurement (in arXiv:1505.05245 and arXiv:2007.11150), r²SCAN put the d states of Zn and Cd 1.6 to 3.2 eV too high.", "Energies are from the Fermi level, and states are counted down to −12 eV, or −17 for Zn 3d and Al 3p. A shell may have gaps between its marks, so its centre is a mean and needn't be a level. Weight in a distant band can pull a mark far out, and the centre too.", "Densities of states are of both spins, and are converged to about 5%, except beside narrow peaks and in dips. Those at the Fermi level are averaged over about 0.1 eV, so beside a steep edge they take in its tail.", "The rest of the states lies in shells that aren't named, such as most elements' outer s, or in no orbital, as between the atoms. Most metals' empty p shells aren't projected on, so their neighbours' counts and shares take in part of that weight."], "values": {"filled_shells": {"Ni 3d": {"electrons_per_atom": 9.0, "centre_eV": -2.09, "lower_mark_eV": -3.7, "upper_mark_eV": -1.1}, "Zn 3d": {"electrons_per_atom": 10.0, "centre_eV": -7.52, "lower_mark_eV": -8.0, "upper_mark_eV": -6.9}, "Al 3p": {"electrons_per_atom": 2.6, "centre_eV": -4.56, "lower_mark_eV": -8.5, "upper_mark_eV": -1.2}}, "states_at_the_fermi_level_per_eV_per_atom": 0.46, "mean_states_per_eV_per_atom_in_ranges_from_the_fermi_level": {"−1.5 to 0 eV": 0.85, "−0.3 to 0 eV": 0.42, "0 to 0.3 eV": 0.49, "0 to 1.5 eV": 0.33}, "shares_at_the_fermi_level_percent": {"Ni 3d": 63, "Al 3p": 10, "Zn 3d": 1, "the rest": 27}, "states_at_the_fermi_level_per_eV_per_atom_of_its_element": {"Ni 3d": 0.57, "Zn 3d": 0.01, "Al 3p": 0.27}}, "structure": {"cell": {"a": 2.755, "c": 9.196}, "sites": [["Ni", "1a", 0, 0, 0], ["Ni", "2g", 0, 0, 0.3383], ["Zn", "2h", 0.5, 0.5, 0.1671], ["Al", "1d", 0.5, 0.5, 0.5]], "relaxed_in": "r²SCAN", "starting_structure": "a calculated one from the Alexandria database"}, "ground_state": {"method": "r²SCAN", "program": "our DFT code", "energy_above_hull_meV_per_atom": 3, "magnetic_order": "none"}, "notes_on_the_results": {"notes": ["Within 1.5 eV of the Fermi level the density of states, per eV and atom and averaged over about 0.1 eV, is highest (2.76) at the lower end of that range. Within 1.5 eV of the Fermi level it is lowest (0.23) at the upper end of that range."]}, "run_times": {"this_property": ["Our DFT code, r²SCAN single point with density of states (6 atoms, 676 k-points, 4,032-point k-mesh for the density of states): 33 s on 4 vCPUs (AMD EPYC)."]}}